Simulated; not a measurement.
{"formula": "Sr5Sn2As6", "space_group": "Pbam", "property": "effective masses", "method": {"name": "r²SCAN+rVV10 without spin–orbit coupling or phonons, as the bare bands' conductivity masses, averaged over each edge's carriers at 300 K", "program": "The DFT code and BoltzTraP2 26.3.1"}, "notes": ["A carrier's mass is the harmonic mean over directions.", "The distance to the next band is the least at one k-point, among the states within 0.1 eV of the edge.", "Spin–orbit coupling on its heavy atoms can change the masses markedly.", "Spin–orbit coupling splits a degenerate valence top, and can make the holes' density-of-states mass lighter.", "Coordinates of k are in the reciprocal axes of the conventional cell."], "caution": "Some of these results are doubtful; see the notes after them.", "structure": {"cell": {"a": 12.466, "b": 14.123, "c": 4.248}, "sites": [["Sr", "2a", 0, 0, 0], ["Sr", "4g", 0.1213, 0.2417, 0], ["Sr", "4g", 0.1293, 0.5681, 0], ["Sn", "4h", 0.2143, 0.8955, 0.5], ["As", "4g", 0.1315, 0.8039, 0], ["As", "4h", 0.0768, 0.397, 0.5], ["As", "4h", 0.1702, 0.0774, 0.5]], "relaxed_in": "r²SCAN+rVV10", "starting_structure": "a measured one from the Crystallography Open Database"}, "values": {"electron_mass_mₑ": 0.18, "electron_masses_by_direction_mₑ": {"along c": 0.13, "along b": 0.22, "along a": 0.24}, "electron_density_of_states_mass_mₑ": 0.16, "effective_density_of_conduction_states_at_300_K_per_cm3": 1.7e+18, "conduction_bottom_at": "Γ", "distance_to_the_next_conduction_band_eV": 0.3, "hole_mass_mₑ": 0.48, "hole_masses_by_direction_mₑ": {"along c": 0.18, "along b": 1.7, "along a": 4.5}, "hole_density_of_states_mass_mₑ": 1.6, "effective_density_of_valence_states_at_300_K_per_cm3": 5.1e+19, "valence_top_at": "zone-boundary point k = (0, 0.5, 0)", "distance_to_the_next_valence_band_eV": 0.0}, "ground_state": {"method": "r²SCAN+rVV10", "program": "dft", "energy_above_hull_meV_per_atom": 0, "magnetic_order": "none"}, "notes_on_the_results": {"notes": ["Two bands meet at the valence top.", "The gap of these bands, 0.39 eV, is well under HSE06's with spin–orbit coupling, 0.66, so a light band's mass is probably too light.", "The remaining notes are on the crystal's structure and ground state.", "In r²SCAN+rVV10, a gap as narrow as this crystal's is often half the real one, or less."], "on_the_method": {"known_error": "These bands' gap is far from HSE06's, which our tests don't cover, and a light band's mass can then be off by a factor of two or more."}}, "run_times": {"this_property": ["r²SCAN+rVV10 single point with band energies, 7 runs (26 atoms, 32 k-points): from 16 s (bands at 1 k-point) to 1.7 min (bands at 320 k-points) on 16 vCPUs (AMD EPYC), summing to 7.0 min.", "BoltzTraP2, band interpolation and Boltzmann transport (26 atoms, 9 bands, 599 irreducible k-points): 11 s on 4 vCPUs (AMD EPYC).", "Together these used 1.9 vCPU-hours."]}}